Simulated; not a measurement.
{"formula": "BaSrAs2", "space_group": "P-62m", "property": "effective masses", "method": {"name": "r²SCAN+rVV10 without spin–orbit coupling or phonons, as the bare bands' conductivity masses, averaged over each edge's carriers at 300 K", "program": "The DFT code and BoltzTraP2 26.3.1", "known_error": "In our tests against HSE06 with spin–orbit coupling, r²SCAN's mean masses were 8% off for the electrons of 12 semiconductors and 13% off for the holes of nine, which were mostly too light."}, "notes": ["A carrier's mass is the harmonic mean over directions.", "The distance to the next band is the least at one k-point, among the states within 0.1 eV of the edge.", "Spin–orbit coupling splits a degenerate valence top, and can make the holes' density-of-states mass lighter."], "caution": "The crystal's structure or ground state is in some doubt; see the notes after the results.", "values": {"electron_mass_mₑ": 0.32, "electron_masses_by_direction_mₑ": {"in the ab plane": 1.2, "along c": 0.13}, "electron_density_of_states_mass_mₑ": 0.53, "effective_density_of_conduction_states_at_300_K_per_cm3": 9.7e+18, "conduction_bottom_at": "A", "distance_to_the_next_conduction_band_eV": 0.05, "hole_mass_mₑ": 0.79, "hole_masses_by_direction_mₑ": {"in the ab plane": 1.1, "along c": 0.52}, "hole_density_of_states_mass_mₑ": 1.2, "effective_density_of_valence_states_at_300_K_per_cm3": 3.5e+19, "valence_top_at": "Γ", "distance_to_the_next_valence_band_eV": 0.0}, "structure": {"cell": {"a": 8.446, "c": 6.439}, "sites": [["Ba", "3f", 0.3595, 0, 0], ["Sr", "3g", 0.6901, 0, 0.5], ["As", "2e", 0, 0, 0.1976], ["As", "4h", "1/3", "2/3", 0.3052]], "relaxed_in": "r²SCAN+rVV10", "starting_structure": "a calculated one from the Open Quantum Materials Database"}, "ground_state": {"method": "r²SCAN+rVV10", "program": "dft", "energy_above_hull_meV_per_atom": 3, "magnetic_order": "none"}, "notes_on_the_results": {"notes": ["Two bands meet at the valence top.", "The remaining notes are on the crystal's structure and ground state.", "At its size, the gap in r²SCAN+rVV10 is typically 20 to 40% too narrow, by our tests, and can be under half the real one."]}, "run_times": {"this_property": ["r²SCAN+rVV10 single point with band energies (12 atoms, 80 k-points, bands at 20 k-points): 28 s on 4 vCPUs (AMD EPYC).", "r²SCAN+rVV10 single point with band energies, 5 runs (12 atoms, 80 k-points): from 22 s (bands at 163 k-points) to 39 s (bands at 320 k-points) on 16 vCPUs (AMD EPYC), summing to 2.6 min.", "BoltzTraP2, band interpolation and Boltzmann transport (12 atoms, 7 bands, 452 irreducible k-points): 13 s on 4 vCPUs (Intel Xeon).", "Together these used 44 vCPU-minutes."]}}